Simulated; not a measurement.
{"formula": "TaRh2", "space_group": "Pnma", "property": "phonon spectrum", "method": {"name": "harmonic phonons by finite displacements in r²SCAN", "program": "The DFT code for the forces and phonopy 4.13 for the interpolation, with our own scripts for the force constants and sums", "known_error": "In our tests on crystals that r²SCAN makes metals without moments, the entropy at 298 K was typically 2% from the measured one and at worst 13% too low (13 crystals), the highest optical frequency at Γ, without any longitudinal shift, typically 4% and at worst 14% (14), and the zone's boundary wasn't tested."}, "notes": ["The force constants are from frozen waves at 8 distinct wavevectors, on a superlattice that is at least 8 Å across.", "The electrons are smeared by 0.15 eV, which weakens any anomaly that comes from the Fermi surface.", "On a superlattice under 10 Å across the displacements may be off by 5% or more, since it has few of the long waves on which they rest.", "The sums over the modes are given whether or not the crystal survives to each temperature, and leave out anharmonicity, thermal expansion and the electrons' part.", "The k-points can move a metal's low modes far: in our tests a denser mesh raised one by half in one metal, and made a large imaginary one real in another.", "An instability that the Fermi surface causes between the calculated wavevectors could be missed, as could a weak one to a uniform strain.", "The Debye temperature is that of a Debye spectrum with the same mean frequency, and can lie far from the usual one, which rests on the sound waves.", "The dispersion's lines are in the reciprocal axes of the conventional cell, and run from Γ up to the wave that doubles the primitive cell. A point with * is interpolated, which is least sure for the lowest branches, and can make a real mode imaginary. On a superlattice under 10 Å across, a low mode with * can be off by half or more, as one was in our test of HfVGe.", "Wavevectors q are in the reciprocal axes of the conventional cell.", "The values leave out spin–orbit coupling."], "caution": "The crystal's structure or ground state is in some doubt; see the notes after the results.", "structure": {"cell": {"a": 5.38, "b": 4.19, "c": 8.043}, "sites": [["Ta", "4c", 0.1756, 0.25, 0.1078], ["Rh", "4c", 0.0604, 0.25, 0.7822], ["Rh", "4c", 0.1588, 0.25, 0.4344]], "relaxed_in": "r²SCAN", "starting_structure": "a calculated one from the Materials Project"}, "values": {"has_imaginary_modes": false, "highest_frequency_cm-1": 234, "optical_frequencies_at_gamma_cm-1": [70, 75, 81, 97, 99, 104, 109, 117, 130, 132, 133, 133, 138, 140, 144, 145, 152, 152, 156, 166, 169, 173, 175, 177, 184, 185, 185, 186, 188, 210, 212, 223, 234], "frequencies_at_zone_boundary_cm-1": {"q = (0, 0, 1/2)": [38, 38, 45, 45, 100, 100, 103, 103, 110, 110, 117, 117, 128, 128, 135, 135, 142, 142, 148, 148, 153, 153, 166, 166, 166, 166, 178, 178, 186, 186, 196, 196, 204, 204, 230, 230], "q = (1/2, 0, 0)": [56, 56, 72, 72, 103, 103, 104, 104, 121, 121, 127, 127, 129, 129, 140, 140, 146, 146, 157, 157, 162, 162, 172, 172, 179, 179, 190, 190, 192, 192, 198, 198, 204, 204, 208, 208], "q = (0, 1/2, 1/2)": [58, 58, 85, 85, 88, 88, 95, 95, 100, 100, 115, 115, 122, 122, 128, 128, 133, 133, 137, 137, 163, 163, 170, 170, 178, 178, 189, 189, 191, 191, 197, 197, 206, 206, 226, 226], "q = (0, 1/2, 0)": [63, 63, 78, 78, 88, 88, 90, 90, 100, 100, 101, 101, 117, 117, 119, 119, 144, 144, 152, 152, 156, 156, 168, 168, 181, 181, 185, 185, 192, 192, 203, 203, 210, 210, 226, 226], "q = (1/2, 0, 1/2)": [73, 73, 87, 87, 91, 91, 100, 100, 122, 122, 128, 128, 130, 130, 144, 144, 145, 145, 159, 159, 164, 164, 164, 164, 180, 180, 183, 183, 191, 191, 197, 197, 201, 201, 210, 210], "q = (1/2, 1/2, 0)": [76, 76, 76, 76, 96, 96, 96, 96, 117, 117, 117, 117, 134, 134, 134, 134, 153, 153, 153, 153, 165, 165, 165, 165, 188, 188, 188, 188, 197, 197, 197, 197, 211, 211, 211, 211], "q = (1/2, 1/2, 1/2)": [81, 81, 81, 81, 96, 96, 96, 96, 118, 118, 118, 118, 139, 139, 139, 139, 144, 144, 144, 144, 165, 165, 165, 165, 191, 191, 191, 191, 194, 194, 194, 194, 209, 209, 209, 209]}, "dispersion_cm-1": {"(ζ, 0, 0)": {"ζ = 0": [0, 0, 0, 70, 75, 81, 97, 99, 104, 109, 117, 130, 132, 133, 133, 138, 140, 144, 145, 152, 152, 157, 166, 169, 173, 175, 177, 184, 185, 185, 186, 188, 210, 212, 223, 234], "ζ = 1/4*": [29, 42, 74, 76, 86, 90, 100, 107, 107, 114, 123, 126, 126, 130, 131, 137, 141, 150, 152, 158, 163, 165, 170, 170, 172, 172, 180, 183, 185, 188, 192, 196, 207, 212, 215, 227], "ζ = 1/2": [56, 56, 72, 72, 103, 103, 104, 104, 121, 121, 127, 127, 129, 129, 140, 140, 146, 146, 157, 157, 162, 162, 172, 172, 179, 179, 190, 190, 192, 192, 198, 198, 204, 204, 208, 208]}, "(0, ζ, 0)": {"ζ = 0": [0, 0, 0, 70, 75, 81, 97, 99, 104, 109, 117, 130, 132, 133, 133, 138, 140, 144, 145, 152, 152, 157, 166, 169, 173, 175, 177, 184, 185, 185, 186, 188, 210, 212, 223, 234], "ζ = 1/4*": [49, 50, 64, 78, 78, 85, 92, 95, 107, 112, 114, 121, 123, 124, 127, 129, 135, 135, 140, 153, 154, 160, 169, 170, 172, 176, 179, 181, 190, 190, 195, 202, 209, 212, 224, 229], "ζ = 1/2": [63, 63, 78, 78, 88, 88, 90, 90, 100, 100, 101, 101, 117, 117, 119, 119, 144, 144, 152, 152, 156, 156, 168, 168, 181, 181, 185, 185, 192, 192, 203, 203, 210, 210, 226, 226]}, "(0, 0, ζ)": {"ζ = 0": [0, 0, 0, 70, 75, 81, 97, 99, 104, 109, 117, 130, 132, 133, 133, 138, 140, 144, 145, 152, 152, 157, 166, 169, 173, 175, 177, 184, 185, 185, 186, 188, 210, 212, 223, 234], "ζ = 1/4*": [18, 24, 51, 61, 63, 93, 102, 104, 107, 110, 117, 130, 131, 133, 135, 139, 139, 140, 142, 152, 152, 155, 165, 166, 172, 173, 173, 182, 183, 185, 190, 196, 207, 208, 226, 233], "ζ = 1/2": [38, 38, 45, 45, 100, 100, 103, 103, 110, 110, 117, 117, 128, 128, 135, 135, 142, 142, 148, 148, 153, 153, 166, 166, 166, 166, 178, 178, 186, 186, 196, 196, 204, 204, 230, 230]}}, "density_of_states": {"bin_width_cm-1": 20, "percent_of_modes": [0, 1, 2, 7, 9, 12, 16, 13, 13, 16, 10, 3]}, "mean_frequency_cm-1": 145, "mean_frequency_by_element_cm-1": {"Ta": 126, "Rh": 155}, "debye_temperature_of_the_mean_frequency_K": 279, "widest_gap_cm-1": 0, "zero_point_energy_meV_per_atom": 27.1, "vibrational_free_energy_meV_per_atom": {"50 K": 27, "100 K": 23, "200 K": 2, "298 K": -30, "600 K": -172, "1000 K": -419}, "vibrational_entropy_J_per_K_mol_atoms": {"50 K": 3.4, "100 K": 12.3, "200 K": 26.5, "298 K": 35.8, "600 K": 52.8, "1000 K": 65.5}, "isochoric_heat_capacity_J_per_K_mol_atoms": {"50 K": 8.0, "100 K": 17.4, "200 K": 22.6, "298 K": 23.9, "600 K": 24.7, "1000 K": 24.8}, "isochoric_specific_heat_at_298_K_J_per_g_K": 0.185, "mean_on_site_force_constant_N_per_m": {"Ta": 187, "Rh": 158}, "rms_displacement_along_one_axis_at_298_K_Å": {"Ta": 0.063, "Rh": 0.068}, "rms_displacement_along_one_axis_at_0_K_Å": {"Ta": 0.029, "Rh": 0.035}, "rms_displacement_by_axis_at_298_K_Å": {"Ta": {"a": 0.063, "b": 0.064, "c": 0.064}, "Rh": {"a": 0.068, "b": 0.067, "c": 0.069}}}, "ground_state": {"method": "r²SCAN", "program": "dft", "energy_above_hull_meV_per_atom": 12, "magnetic_order": "none"}, "notes_on_the_results": {"notes": ["The zone's boundary is listed only where a wave doubles the cell. The softest mode there has 56% of its kinetic energy on Rh and 44% on Ta, and moves the atoms mostly along a.", "The spectrum has no gap wider than 6 cm⁻¹.", "The remaining notes are on the crystal's structure and ground state.", "The crystal lies 12 meV per atom above another structure of this formula, one from our own calculations in space group I4_1/amd."]}, "run_times": {"this_property": ["r²SCAN single point (12 atoms, 384 k-points): 29 s on 4 vCPUs (AMD EPYC).", "r²SCAN single point, 50 runs: from 25 s (12 atoms, 384 k-points) to 1.7 min (24 atoms, 192 k-points) on 16 vCPUs, summing to 54 min.", "phonopy, phonon spectrum and thermal properties from given force constants (12 atoms): 2 s on 4 vCPUs (AMD EPYC).", "phonopy, phonon density of states from given force constants (12 atoms): 1 s on 4 vCPUs (Intel Xeon).", "phonopy, phonon dispersion from given force constants (12 atoms): 1 s on 4 vCPUs (Intel Xeon).", "Together these used 14 vCPU-hours."]}}